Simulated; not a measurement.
{"formula": "C4H14MgN2O10P2", "space_group": "P2_1", "property": "Bader charges", "method": {"name": "r²SCAN+rVV10, with Bader's analysis of the density", "program": "our DFT code", "known_error": "In our tests on over 100 crystals, our DFT code's and VASP's mean charges of an element differed by 0.01 e in the median, and by about 0.3 e at most, in perchlorates, where our DFT code's match a calculation with all the electrons."}, "notes": ["Sites are numbered by element in the order of the structure's list, and are given only where an element's atoms differ by 0.05 e or more.", "A Bader charge is not an oxidation state: in a salt it's usually smaller, and in an alloy it also counts how the atoms share the space.", "Our own script averages the atoms' charges, and gives any maximum of the density on a bond between two like atoms of a non-metal or metalloid to those atoms.", "The remaining notes are on the crystal's structure and ground state.", "The gap in r²SCAN+rVV10 is typically 20 to 30% too narrow, by our tests."], "structure": {"cell": {"a": 7.194, "b": 9.052, "c": 8.664, "beta": 94.61}, "sites": [["N", "2a", 0.0123, 0, 0.322], ["N", "2a", 0.4764, 0.8274, 0.2727], ["H", "2a", 0.0597, 0.4339, 0.7606], ["H", "2a", 0.0412, 0.102, 0.2745], ["H", "2a", 0.0731, 0.5132, 0.59], ["H", "2a", 0.1115, 0.151, 0.6082], ["H", "2a", 0.1541, 0.8182, 0.424], ["H", "2a", 0.1898, 0.7946, 0.8781], ["H", "2a", 0.219, 0.8448, 0.1445], ["H", "2a", 0.2638, 0.9906, 0.4647], ["H", "2a", 0.3038, 0.061, 0.8844], ["H", "2a", 0.3335, 0.0142, 0.1869], ["H", "2a", 0.3808, 0.6736, 0.611], ["H", "2a", 0.4495, 0.719, 0.3013], ["H", "2a", 0.438, 0.3808, 0.6435], ["H", "2a", 0.4581, 0.3224, 0.8287], ["Mg", "2a", 0.2461, 0.4215, 0.0491], ["C", "2a", 0.1893, 0.9245, 0.3749], ["C", "2a", 0.2129, 0.3278, 0.3639], ["C", "2a", 0.2994, 0.9071, 0.2345], ["C", "2a", 0.3149, 0.4785, 0.3722], ["P", "2a", 0.1225, 0.118, 0.8589], ["P", "2a", 0.361, 0.7259, 0.8582], ["O", "2a", 0.0035, 0.5368, 0.0415], ["O", "2a", 0.0609, 0.0809, 0.6825], ["O", "2a", 0.1359, 0.2843, 0.8772], ["O", "2a", 0.1635, 0.2795, 0.2308], ["O", "2a", 0.1872, 0.2685, 0.4907], ["O", "2a", 0.3398, 0.5625, 0.8845], ["O", "2a", 0.3541, 0.5306, 0.5053], ["O", "2a", 0.3493, 0.5378, 0.2471], ["O", "2a", 0.3951, 0.7591, 0.6828], ["O", "2a", 0.4893, 0.3051, 0.0424]], "relaxed_in": "r²SCAN+rVV10", "starting_structure": "a measured one from the Crystallography Open Database"}, "values": {"mean_charges_e": {"N": -1.15, "H": 0.25, "Mg": 1.78, "C": 1.04, "P": 3.66, "O": -1.45}, "charges_of_unlike_sites_e": {"H1": 0.53, "H2": 0.51, "H3": 0.47, "H4": 0.66, "H5": 0.07, "H6": -0.58, "H7": 0.08, "H8": 0.09, "H9": -0.58, "H10": 0.09, "H11": 0.67, "H12": 0.5, "H13": 0.51, "H14": 0.52, "C1": 0.31, "C2": 1.77, "C3": 0.32, "C4": 1.75, "O1": -1.59, "O2": -1.47, "O3": -1.58, "O4": -1.31, "O5": -1.29, "O6": -1.59, "O7": -1.3, "O8": -1.31, "O9": -1.47, "O10": -1.58}, "mean_basin_volumes_Å3": {"N": 12.1, "H": 4.1, "Mg": 4.6, "C": 6.0, "P": 3.7, "O": 16.3}}, "ground_state": {"method": "r²SCAN+rVV10", "program": "our DFT code", "energy_above_hull_meV_per_atom": 142, "magnetic_order": "none"}, "run_times": {"this_property": ["Our DFT code, r²SCAN+rVV10 single point with Bader charges (66 atoms, 72 k-points): 53 s on 16 vCPUs (AMD EPYC)."]}}